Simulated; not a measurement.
{"formula": "Mn2V3O8", "space_group": "C2/m", "property": "electric field gradients and quadrupole couplings", "method": {"name": "r²SCAN+U (U = 1.7 eV on Mn and 1 eV on V)", "program": "dft", "known_error": "In our tests on 74 crystals, none a known magnet or with a U, 83 quadrupole couplings lay typically 10% from the measured ones, but small ones can be far off, and in four salts with nearly degenerate d orbitals Fe's Mössbauer splittings were mostly 1.6 to 3 times too large."}, "notes": ["The gradients are for atoms at rest. Vzz is the tensor's principal value of largest size. A coupling is the size of eQVzz/h, for the isotope's tabulated quadrupole moment Q (Stone, IAEA, INDC(NDS)-0833, 2021). A site's number counts its element's sites in the structure's order.", "The remaining notes are on the crystal's structure and ground state.", "In our tests on oxides, the gap in r²SCAN with a U missed measured ones by 0.5 eV on average, and was about as often too wide as too narrow.", "r²SCAN+U can choose the wrong magnetic order, or give one to a crystal that really has none."], "caution": "The crystal's structure or ground state is in some doubt; see the notes after the results.", "structure": {"cell": {"a": 10.594, "b": 5.975, "c": 4.832, "beta": 111.08}, "sites": [["Mn", "4i", 0.2763, 0, 0.8408], ["V", "2a", 0, 0, 0], ["V", "4h", 0, 0.2732, 0.5], ["O", "4i", 0.1025, 0, 0.3977], ["O", "4i", 0.3945, 0, 0.5764], ["O", "8j", 0.1128, 0.2244, 0.8907]], "relaxed_in": "r²SCAN+U (U = 1.7 eV on Mn and 1 eV on V)", "starting_structure": "a calculated one from the Alexandria database"}, "values": {"sites": {"Mn": {"Vzz_1e21_V_per_m2": -2.72, "asymmetry": 0.11, "isotope": "55Mn", "quadrupole_coupling_size_MHz": 21.7, "highest_NQR_line_MHz": 6.51}, "V1": {"Vzz_1e21_V_per_m2": -2.56, "asymmetry": 0.45, "Vzz_axis": "at 56° to its shortest bond (to O)", "isotope": "51V", "quadrupole_coupling_size_MHz": 3.22, "highest_NQR_line_MHz": 0.675}, "V2": {"Vzz_1e21_V_per_m2": 2.73, "asymmetry": 0.44, "Vzz_axis": "at 14° to its shortest bond (to O)", "isotope": "51V", "quadrupole_coupling_size_MHz": 3.43, "highest_NQR_line_MHz": 0.72}, "O1": {"Vzz_1e21_V_per_m2": 2.17, "asymmetry": 0.58, "isotope": "17O", "quadrupole_coupling_size_MHz": 1.34, "highest_NQR_line_MHz": 0.38}, "O2": {"Vzz_1e21_V_per_m2": -1.37, "asymmetry": 0.33, "isotope": "17O", "quadrupole_coupling_size_MHz": 0.845, "highest_NQR_line_MHz": 0.248}, "O3": {"Vzz_1e21_V_per_m2": -2.39, "asymmetry": 0.63, "isotope": "17O", "quadrupole_coupling_size_MHz": 1.48, "highest_NQR_line_MHz": 0.416}}}, "ground_state": {"method": "r²SCAN+U", "program": "dft", "energy_above_hull_meV_per_atom": 27, "magnetic_order": "antiferromagnetic"}, "notes_on_the_results": {"notes": ["By Löwdin's projections, V1's d orbitals hold 3.17 electrons, and dxy + dx²−y² − (dxz + dyz)/2 − dz² is −0.11, with z along the axis of Vzz; V2's d orbitals hold 3.21 electrons, and dxy + dx²−y² − (dxz + dyz)/2 − dz² is +0.53, with z along the axis of Vzz. These counts move charge from anions to cations, so they compare only between sites with like neighbours, and to about 0.03 electron. A positive imbalance makes Vzz more positive, but uneven p orbitals, which aren't counted, often outweigh it.", "The gradients are those of the magnetic state, whose order, uneven filling of the orbitals or slight distortion can give a site a gradient or an asymmetry that the structure's symmetry forbids. Where it makes a site's atoms differ, the largest is given. Vzz runs from −2.39 to −2.23 at O3. An NQR line leaves out the hyperfine field of that order, which would split it.", "The remaining notes are on the crystal's structure and ground state.", "The electrons with a U may settle in several states, and this is the lowest that a search found in this cell."]}, "run_times": {"this_property": ["r²SCAN+U single point with electric field gradients (26 atoms, 144 k-points, spin-polarised): 71 s on 16 vCPUs (AMD EPYC).", "r²SCAN+U single point (26 atoms, 144 k-points, spin-polarised): 1.8 min on 16 vCPUs (AMD EPYC).", "Together these used 47 vCPU-minutes."]}}